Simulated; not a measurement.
{"formula": "BaB2Se4", "space_group": "Cc", "property": "refractive index and optical absorption", "method": {"name": "r²SCAN+rVV10 by independent particles, moved to HSE06's gap, without excitons, local fields, phonons or spin–orbit coupling", "program": "dft", "known_error": "In our tests on 54 crystals with direct gaps over 1.2 eV, it missed the refractive index measured below the gap by 3% on average, while Abbe numbers were about a quarter too high, and absorption near the edge was often only half the measured."}, "notes": ["The onsets share the error of HSE06's gap. In our tests on 150 semiconductors to which it gave 1 to 4 eV, HSE06 missed the measured gap by 0.3 eV on average, and was up to about 1 eV too narrow in ionic ones.", "Coordinates of k are in the reciprocal axes of the conventional cell.", "The remaining notes are on the crystal's structure and ground state.", "The gap in r²SCAN+rVV10 is typically 20 to 30% too narrow, by our tests."], "structure": {"cell": {"a": 6.927, "b": 16.517, "c": 6.38, "beta": 112.34}, "sites": [["Ba", "4a", 0, 0.1556, 0], ["B", "4a", 0.0821, 0.4798, 0.9101], ["B", "4a", 0.3109, 0.1352, 0.588], ["Se", "4a", 0.105, 0.2191, 0.5301], ["Se", "4a", 0.2712, 0.4854, 0.7311], ["Se", "4a", 0.3088, 0.0475, 0.7906], ["Se", "4a", 0.4904, 0.1399, 0.4133]], "relaxed_in": "r²SCAN+rVV10", "starting_structure": "a guess, made by putting other elements into another crystal's structure, and relaxing or resizing it with learned potentials"}, "values": {"refractive_index_at_long_wavelengths": 2.36, "electronic_permittivity": 5.58, "refractive_index_at_589_nm": 2.49, "refractive_index_at_589_nm_by_polarisation": {"at 55° from a": 2.4, "along b": 2.54, "at 32° from c": 2.54}, "birefringence_at_long_wavelengths": 0.13, "birefringence_at_589_nm": 0.144, "abbe_number": 13, "onset_of_direct_absorption_at_1_per_μm_eV": 3.06, "onset_above_band_gap_eV": 0.14, "onset_of_direct_absorption_at_10_per_μm_eV": 3.57, "direct_absorption_at_589_nm_per_μm": 0, "efficiency_of_an_ideal_solar_cell_0.5_μm_thick_by_direct_absorption_percent": 3.7}, "ground_state": {"method": "r²SCAN+rVV10", "program": "dft", "energy_above_hull_meV_per_atom": 0, "magnetic_order": "none"}, "notes_on_the_results": {"notes": ["Every transition is moved up by 0.54 eV, which makes the least direct gap 3.04 eV, as in HSE06. The band gap in HSE06 is 2.92 eV, and without phonons nothing is absorbed between the two.", "The transition across r²SCAN+rVV10's least direct gap, at a point near k = (0.39, 0, −0.46), is weak: its Kane energy 2|p|²/m is 0.40 eV, as a mean over polarisations. The first transition at that point whose mean Kane energy is 1 eV or more lies 2.08 eV higher.", "Some polarisation reaches 1 per μm at 3.04 eV, and at 3.30 eV all of them do, a spread of 0.26 eV. The first polarisation lies along b and the last at 54° from c, 90° apart.", "Up to 10 eV, the mean ε₂, smoothed, has a peak of 8.4 at 7.2 eV.", "Sunlight (AM1.5G) offers 2.3 mA/cm² above the band gap of 2.92 eV, of which a film 500 nm thick on a mirror, with no reflection at its front, absorbs 1.5 by direct transitions. With only the radiative loss of a perfect absorber with that gap, a film's efficiency would be 3.7%."]}, "run_times": {"this_property": ["HSE06 single point with band energies (14 atoms, 32 k-points, bands at 5 k-points): 73 s on 16 vCPUs (AMD EPYC).", "r²SCAN+rVV10 single point with independent-particle optics, 2 runs (14 atoms, 60 k-points): 69 s (1 k-point for the optics, 35 empty bands) and 13 min (73 empty bands) on 4 vCPUs (AMD EPYC).", "Together these used 76 vCPU-minutes."]}}